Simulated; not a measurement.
{"formula": "BaCu2V2O8", "space_group": "P-1", "property": "magnetic ground state among collinear orders", "method": {"name": "r²SCAN+U (U = 3 eV on Cu and 1 eV on V)", "program": "dft", "known_error": "It can choose the wrong order, or give one to a crystal that really has none, and on three antiferromagnets of divalent Cu in our tests, r²SCAN with a U made the strongest coupling 1.3 to 1.9 times the measured one. Its competing phases and elements may have used any of our builds. Put on one zero, their energies agreed within 0.13 meV per atom in nine of ten, but about one magnetic run in fifty ended in another state."}, "notes": ["The moments are spins alone, and a site's is that within a sphere whose radius is about 0.4 of its atom's shortest bond.", "A label such as O2 counts that element's sites, in the structure's order.", "In our tests on ten oxides and oxychlorides of divalent Cu, the gap in r²SCAN with a U missed measured ones by 0.4 eV on average, and was from 1.0 too narrow to 0.4 too wide.", "With a U, an order of the d orbitals can distort a crystal far more than it really does."], "caution": "Some of these results are doubtful; see the notes after them.", "structure": {"cell": {"a": 4.956, "b": 5.012, "c": 7.909, "alpha": 88.3, "beta": 73.09, "gamma": 64.49}, "sites": [["Ba", "1a", 0, 0, 0], ["Cu", "2i", 0.3373, 0.8242, 0.4855], ["V", "2i", 0.1836, 0.4033, 0.2712], ["O", "2i", 0.1454, 0.7534, 0.3205], ["O", "2i", 0.1792, 0.5964, 0.6565], ["O", "2i", 0.3029, 0.3369, 0.0514], ["O", "2i", 0.4627, 0.1104, 0.3486]], "relaxed_in": "r²SCAN+U (U = 3 eV on Cu and 1 eV on V)", "starting_structure": "a calculated one from the Open Quantum Materials Database"}, "values": {"magnetic_order": "antiferromagnetic", "kind_of_order_is_decided_in_this_method": true, "net_moment_μB_per_formula_unit": 0.0, "site_moments_μB": {"Cu": [0.7, -0.7], "O2": [0.04, -0.04], "O4": [0.09, -0.09], "O1": [0.04, -0.04]}, "list_of_orders": [{"order": "the ground state's order (spins opposed in none of the Cu–Cu pairs at 2.91 Å, all at 2.98 Å and none at 7.68 Å)", "energy_meV_per_magnetic_atom": -28}, {"order": "spins opposed in none of the Cu–Cu pairs at 2.91 Å, all at 2.98 Å and all at 7.68 Å", "energy_meV_per_magnetic_atom": -28}, {"order": "spins opposed in all of the Cu–Cu pairs at 2.91 Å, all at 2.98 Å and all at 7.68 Å", "energy_meV_per_magnetic_atom": -24}, {"order": "spins opposed in all of the Cu–Cu pairs at 2.91 Å, all at 2.98 Å and none at 7.68 Å", "energy_meV_per_magnetic_atom": -24}, {"order": "parallel spins", "energy_meV_per_magnetic_atom": 0}]}, "ground_state": {"method": "r²SCAN+U", "program": "dft", "energy_above_hull_meV_per_atom": 16}, "notes_on_the_results": {"notes": ["By their coarse meshes of k-points, the list's energies can be several meV off.", "The crystal's relaxation began in space group R-3 with 13 atoms in the primitive cell, and didn't keep that symmetry.", "The crystal lies 16 meV per atom above another structure of this formula, a measured one (COD 2002467) in space group I-42d.", "Spins are parallel out to 2.91 Å, and opposed in all of the Cu–Cu pairs at 2.98 Å. The spins form alternating (1 −1 0) layers, 2.6 Å apart.", "This is the lowest state found from 22 collinear starts. The list's distances and energies, per Cu, are from rougher runs with fewer k-points, on the structure relaxed from parallel spins. With the two compared states relaxed and with the full k-points, this state lies 28 meV per Cu below parallel spins. The list leaves out further states, from −14.9 up.", "The electrons with a U may settle in several states, and this is the lowest that a search found in this cell. The orbitals with a U have less symmetry than the starting structure, and the atoms were free to follow. A run that starts from free atoms' orbitals, with high parallel spins, ends instead in a metal. That lies 22 meV per atom above the lowest state that a search of the orbitals finds, with both on a starting guess that a learned potential had relaxed and DFT hadn't."]}}